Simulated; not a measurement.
{"formula": "WCrNi14", "space_group": "P4/mmm", "property": "orbital make-up of the electronic states", "method": {"name": "r²SCAN, with Löwdin's projections of the states", "program": "our DFT code", "known_error": "In our tests on 61 crystals, our DFT code and VASP agreed within 0.05 eV on a centre and 1 point on a share nine times in ten, but another choice of orbitals often changes a share by 10 to 60% of itself, and typically moves a centre by 0.1 eV, or by 0.3 for an early metal's d and 0.7 for a metal's p."}, "notes": ["Our DFT code projects the states on free atoms' orbitals, made orthogonal by Löwdin's method, and our own script averages over energy, so counts and shares are approximate.", "A shell's centre is the mean energy of the middle 80% of its filled states, over all its element's atoms, and its marks are the means around their 10% and 90% points. Its count includes its share of the bonds, so a formally empty shell has one too.", "Energies are from the Fermi level, and states are counted down to −12 eV, or −17 for W 5d and Cr 3d. A shell may have gaps between its marks, so its centre is a mean and needn't be a level. Weight in a distant band can pull a mark far out, and the centre too.", "Densities of states are of both spins, and are converged to about 5%, except beside narrow peaks and in dips. Those at the Fermi level are averaged over about 0.1 eV, so beside a steep edge they take in its tail.", "The rest of the states lies in shells that aren't named, such as most elements' outer s, or in no orbital, as between the atoms. Most metals' empty p shells aren't projected on, so their neighbours' counts and shares take in part of that weight.", "These states are calculated without spin–orbit coupling, which would split W 5d.", "The remaining notes are on the crystal's structure and ground state.", "r²SCAN puts the magnetic metals Cr, Fe and Co too low in energy beside many of their compounds, so one that has been made can seem unstable, most of all where that element is among its competing phases.", "r²SCAN can give a metal moments that are too large, or that the real one lacks, and can choose the wrong order."], "caution": "The crystal's structure or ground state is in some doubt; see the notes after the results.", "values": {"filled_shells": {"W 5d": {"electrons_per_atom": 5.1, "centre_eV": -3.89, "lower_mark_eV": -5.5, "upper_mark_eV": -1.2}, "Cr 3d": {"electrons_per_atom": 5.0, "centre_eV": -2.54, "lower_mark_eV": -4.8, "upper_mark_eV": -0.5}, "Ni 3d": {"electrons_per_atom": 8.8, "centre_eV": -2.23, "lower_mark_eV": -4.2, "upper_mark_eV": -0.6}}, "states_at_the_fermi_level_per_eV_per_atom": 1.15, "mean_states_per_eV_per_atom_in_ranges_from_the_fermi_level": {"−1.5 to 0 eV": 1.76, "−0.3 to 0 eV": 1.18, "0 to 0.3 eV": 1.02, "0 to 1.5 eV": 0.76}, "shares_at_the_fermi_level_percent": {"Ni 3d": 86, "Cr 3d": 6, "W 5d": 3, "the rest": 5}, "states_at_the_fermi_level_per_eV_per_atom_of_its_element": {"W 5d": 0.55, "Cr 3d": 1.08, "Ni 3d": 1.13}}, "structure": {"cell": {"a": 4.991, "c": 7.014}, "sites": [["W", "1a", 0, 0, 0], ["Cr", "1c", 0.5, 0.5, 0], ["Ni", "1b", 0, 0, 0.5], ["Ni", "1d", 0.5, 0.5, 0.5], ["Ni", "2e", 0, 0.5, 0.5], ["Ni", "2f", 0, 0.5, 0], ["Ni", "8r", 0.25, 0.25, 0.2543]], "relaxed_in": "r²SCAN", "starting_structure": "a calculated one from the Alexandria database"}, "ground_state": {"method": "r²SCAN", "program": "our DFT code", "energy_above_hull_meV_per_atom": 36, "magnetic_order": "ferrimagnetic", "kind_of_order_is_decided_in_this_method": false}, "notes_on_the_results": {"notes": ["Within 1.5 eV of the Fermi level the density of states, per eV and atom and averaged over about 0.1 eV, is highest (2.45) at the lower end of that range. Within 1.5 eV of the Fermi level it is lowest (0.54) at the upper end of that range.", "The remaining notes are on the crystal's structure and ground state.", "The magnetic order is undecided, since the lowest states are too close to rank with confidence."]}, "run_times": {"this_property": ["Our DFT code, r²SCAN single point with density of states (16 atoms, 245 k-points, 1,690-point k-mesh for the density of states, spin-polarised): 2.0 min on 16 vCPUs (Intel Xeon)."]}}